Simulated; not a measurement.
{"formula": "Zr2Au", "space_group": "C2/m", "property": "Mössbauer parameters", "of": {"nucleus": "197Au"}, "method": {"name": "r²SCAN", "program": "dft", "known_error": "Those of linear gold(I) were 11 to 38% too small, and those of square-planar gold(III) up to 1.9 mm/s off, most of all where the measured one is near zero."}, "notes": ["Spin–orbit coupling is left out, which can move the gradients at and beside Au. In our tests it moved some heavy elements' by next to nothing, and Bi's in Bi₂Se₃ by over half.", "The line was fitted to shifts from −1.47 to +2.45 mm/s, so one outside that range may be further off."], "structure": {"cell": {"a": 11.86, "b": 3.274, "c": 6.718, "beta": 104.63}, "sites": [["Zr", "4i", 0.1508, 0, 0.0641], ["Zr", "4i", 0.1677, 0, 0.5996], ["Au", "4i", 0.4827, 0, 0.7171]], "relaxed_in": "r²SCAN", "starting_structure": "a calculated one from the Alexandria database"}, "values": {"sites": {"Au": {"isomer_shift_mm_per_s": null, "quadrupole_splitting_mm_per_s": -2.26, "Vzz_1e21_V_per_m2": -19.8, "asymmetry": 0.7, "Vzz_axis": "at 50° to its shortest bond (to Zr)"}}}, "ground_state": {"method": "r²SCAN", "program": "dft", "energy_above_hull_meV_per_atom": 0, "magnetic_order": "none"}, "notes_on_the_results": {"notes": ["The parameters are for atoms at rest. Velocities are for the γ ray of 77.3 keV. The splitting has the sign of eQVzz, for the ground level's tabulated quadrupole moment Q of +547 mb (Stone, IAEA, INDC(NDS)-0833, 2021).", "At Au the isomer shift comes out as +5.60 mm/s.", "By Löwdin's projections in the DFT code, Au's d orbitals hold 9.56 electrons, and dxy + dx²−y² − (dxz + dyz)/2 − dz² is 0.00, with z along the axis of Vzz. These counts move charge from anions to cations, so they compare only between sites with like neighbours, and to about 0.03 electron. A positive imbalance makes Vzz more positive, but uneven p orbitals, which aren't counted, often outweigh it.", "The isomer shift is against a source in Pt, from the density at the nucleus by a straight line that is fitted to the measured shifts of 12 sites. It misses those by nearly a fifth of their range, so the shift isn't given as a value."]}, "run_times": {"this_property": ["r²SCAN single point with electric field gradients (6 atoms, 3,600 k-points): 59 s on 16 vCPUs (Intel Xeon).", "r²SCAN single point with electric field gradients on a coarser k-mesh as a check (6 atoms, 1,600 k-points): 2.0 min on 4 vCPUs (Intel Xeon).", "r²SCAN single point (6 atoms, 768 k-points): 35 s on 4 vCPUs (AMD EPYC).", "Together these used 26 vCPU-minutes."]}}